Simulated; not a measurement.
{"formula": "LaNiRhIn", "space_group": "Pmma", "property": "plasma frequency and Fermi velocity", "method": {"name": "r²SCAN", "program": "The DFT code and BoltzTraP2 26.3.1", "known_error": "In our tests on 28 metals, its plasma frequencies missed the measured ones by 13% in the median and were mostly too high, most of all in the magnets Fe and FeSn, at 1.7 and 2.6 times the measured."}, "notes": ["BoltzTraP2 interpolated the bands from 10879 irreducible k-points. The sums over the Fermi surface are at 300 K, without spin–orbit coupling. The plasma frequency is Drude's, unscreened. All electrons are taken to have one mean free path λ, which isn't calculated. Correlations that make electrons heavier are left out."], "structure": {"cell": {"a": 5.508, "b": 4.145, "c": 7.124}, "sites": [["La", "2e", 0.25, 0, 0.2589], ["Ni", "2e", 0.25, 0, 0.8747], ["Rh", "2b", 0, 0.5, 0], ["In", "2f", 0.25, 0.5, 0.6534]], "relaxed_in": "r²SCAN", "starting_structure": "a calculated one, made by putting other elements into a structure from the Materials Project or the Crystallography Open Database and relaxing it with the learned potential PET-OMat"}, "values": {"plasma_frequency_eV": 4.35, "rms_fermi_velocity_1e5_m_per_s": 4.65, "resistivity_times_mean_free_path_1e-16_ohm_m2": 12.8, "lowest_plasma_frequency_eV": 4.06, "highest_plasma_frequency_eV": 4.52, "resistivity_times_mean_free_path_along_best_axis_1e-16_ohm_m2": 12.0, "resistivity_times_mean_free_path_along_worst_axis_1e-16_ohm_m2": 14.1}, "ground_state": {"method": "r²SCAN", "program": "dft", "energy_above_hull_meV_per_atom": 32, "magnetic_order": "none"}, "notes_on_the_results": {"notes": ["The plasma frequency is 4.52 eV along b, 4.46 along a and 4.06 along c, with a root mean square of 4.35. On their own k-mesh, these sums have 0.68 states per eV and atom at the Fermi level.", "The resistivity times λ is 12.0 × 10⁻¹⁶ Ω m² along b, 12.4 along a and 14.1 along c, with a harmonic mean of 12.8."]}, "run_times": {"this_property": ["r²SCAN single point with band energies (8 atoms, 280 k-points, bands at 90 k-points): 23 s on 4 vCPUs (AMD EPYC).", "r²SCAN single point with band energies, 19 runs (8 atoms, 280 k-points): from 10 s (bands at 220 k-points) to 34 s (bands at 1,360 k-points) on 16 vCPUs (AMD EPYC), summing to 7.3 min.", "BoltzTraP2, band interpolation and Boltzmann transport, 4 runs (8 atoms, 6 bands): from 3 s (90 irreducible k-points) to 16 s (1,449 irreducible k-points) on 4 vCPUs (AMD EPYC), summing to 32 s.", "BoltzTraP2, band interpolation and Boltzmann transport, 2 runs (8 atoms, 6 bands): 57 s (3,938 irreducible k-points) and 9.9 min (10,879 irreducible k-points) on 32 vCPUs (Intel Xeon).", "Together these used 7.8 vCPU-hours."]}}